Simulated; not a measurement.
{"formula": "CuCl", "space_group": "F-43m", "property": "surface energy and band edges", "of": {"face": "(3 3 1)", "terminations": ["half a plane of Cu, with Cl at 0.92 Å beneath it as cut", "half a plane of Cu, with Cl at 0.31 Å beneath it as cut"]}, "method": {"name": "r²SCAN on a slab", "program": "dft"}, "notes": ["The cut leaves half of one plane on each side, and a face that ends in a whole plane can have very different values.", "The cut breaks 12.8 Cu–Cl (2.32 Å) bonds per nm², for the two new faces together.", "The slab's two sides differ, so its energy and stress are their means, and any pair of numbers is in the order of the terminations.", "The slab is bare and stoichiometric. A learned potential (PET-OMat) chose its cut.", "The remaining notes are on the crystal's structure and ground state.", "Another structure of this formula, one from Alexandria in space group I4/m, lies 24 meV per atom below the crystal.", "A real form can lie above another if it is made at high pressure or temperature. DFT can also misrank two forms, as r²SCAN puts rutile above anatase, and hcp Co above bcc.", "r²SCAN binds monovalent Cu in halides too weakly against divalent Cu and the metal, by 0.3 to 0.5 eV for each Cu atom in our tests against measurement. So it makes the real CuCl, CuBr and CuI unstable, and halides with less Cu too stable.", "r²SCAN puts Cu's and Ag's filled d levels too high, so such a compound's gap is typically 1 to 2 eV too narrow, and can close."], "caution": "Some of these results are doubtful; see the notes after them.", "values": {"mean_surface_energy_J_per_m2": null, "ionisation_energy_eV": null, "electron_affinity_eV": null}, "structure": {"cell": {"a": 5.357}, "sites": [["Cu", "4a", 0, 0, 0], ["Cl", "4c", 0.25, 0.25, 0.25]], "relaxed_in": "r²SCAN", "starting_structure": "a measured one from the Crystallography Open Database", "slab": {"atoms": 72, "thickness_A": 22.1, "surface_cell": {"a": 7.58, "b": 8.47, "gamma": 77.1}}}, "ground_state": {"method": "r²SCAN", "program": "dft", "energy_above_hull_meV_per_atom": 53, "magnetic_order": "none"}, "notes_on_the_results": {"notes": ["As cut, the slab has an electric field inside, from a polar cut or from charge that passes between its sides, and it wasn't relaxed. Another termination of this face needn't have one. Such a field tilts a slab's levels, and makes its energy depend on its thickness. So its figures are unreliable, and none is given as a value."], "on_the_method": {"known_error": "None applies, since it gives no value."}}, "run_times": {"this_property": ["The learned potential PET-OMat, first guess at the structure, which DFT may not use (2 atoms): 10 s on 4 vCPUs (AMD EPYC).", "The learned potential PET-OMat, screening and relaxations of candidate slabs, 4 runs (at most 128 atoms): from 27 s (1 face) to 2.5 min (7 faces) on 16 vCPUs, summing to 6.0 min.", "r²SCAN relaxation in a fixed cell, 9 runs (cell with vacuum): from 15 s (16 atoms, 30 k-points, 4 steps) to 2.1 min (52 atoms, 10 k-points, 6 steps) on 16 vCPUs, summing to 7.0 min.", "r²SCAN single point, 12 runs: from 17 s (2 atoms, 864 k-points) to 98 s (22 atoms, 48 k-points, cell with vacuum) on 4 vCPUs (Intel Xeon), summing to 8.6 min.", "r²SCAN single point, 14 runs: from 12 s (32 atoms, 36 k-points, cell with vacuum) to 6.8 min (72 atoms, 56 k-points, cell with vacuum) on 16 vCPUs, summing to 20 min.", "r²SCAN single point with band energies, 3 runs (cell with vacuum): from 22 s (32 atoms, 36 k-points, bands at 17 k-points) to 98 s (44 atoms, 24 k-points, bands at 21 k-points) on 16 vCPUs, summing to 3.0 min.", "r²SCAN single point with band energies, 2 runs (2 atoms, bands at 1 k-point): 7 s (7×7×7 k-mesh) and 7 s (8×8×8 k-mesh) on 4 vCPUs (Intel Xeon).", "HSE06 single point (2 atoms, 7×7×7 k-mesh): 6 s on 16 vCPUs (AMD EPYC).", "HSE06 single point, 2 runs (cell with vacuum): 24 s (24 atoms, 9 k-points) and 84 s (32 atoms, 10 k-points) on 16 vCPUs (AMD EPYC).", "Together these used 11 vCPU-hours.", "These runs were for 8 cuts of its faces together."]}}